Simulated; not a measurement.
{"what": "Decomposition of F2 in the gas", "formula": "F2", "about": "The first step by which one uncharged molecule falls into two, in the gas, which competes with atomic layer deposition. Routes of several steps, chains of radicals, reactions between molecules and those on surfaces weren't searched, and any of them can be far faster. The molecule is a precursor, a co-reactant or a possible by-product of a cycle that deposits a conductor, and may never have been made. Formulas show which atoms are joined, and no multiple bonds.", "method": {"program": "The DFT code, in Gaussian basis sets, with all electrons and scalar relativity (X2C), but for the values that are marked as in plane waves.", "search": "The learned potential OrbMol-v2 searched each species' shapes, conformers and spins. It also ranked the breaking of every bond outside a ring, and the usual eliminations, in which an atom or group moves through a ring of up to six to another that then leaves. It sought the saddles of up to six with low products. DFT followed the loss of each ligand from a metal, and what the potential found likeliest of the rest. Retro-ene steps, those that break two bonds of a ring, and most within one alkyl group weren't searched.", "structures": "The lowest few forms of each low spin, and the saddles, were relaxed in PBE0-D3(BJ), which also gave the harmonic vibrations. That used x2c-TZVPPall on C and H, and the energies' basis on other atoms.", "energies": "Single points on those structures, each with a search for lower electronic states, in x2c-TZVPPall (quadruple zeta from K on) with added diffuse functions, and with no counterpoise correction. Open shells are unrestricted, and so is a singlet where that lowers it. Each species has the spin that is lowest in ωB97M-V, which is the main method, and a saddle has the molecule's. ωB97M(2) is a double hybrid, which can fail badly for a partly filled d shell.", "CCSD(T)": "On restricted Hartree–Fock orbitals, in x2c-TZVPPall, plus MP2's change on going to x2c-QZVPPall with added diffuse functions. Hf to Hg instead have cc-pwCVTZ-PP and cc-pwCVQZ-PP, with core potentials. The valence is correlated, with any shells just under it. It isn't extrapolated to a complete basis.", "plane_waves": "Four functionals that are used on metals' surfaces are shown for comparison, and enter no rate. They are PAW single points on the same structures and spins, with 10 Å or more between periodic images, and cutoffs centred on 510 or 570 eV. RPBE has no dispersion, and optB88-vdW is close kin to rev-vdW-DF2, so their agreement shows little.", "thermal_terms": "An ideal gas of rigid rotors with unscaled harmonic vibrations, in one conformer. The entropy of modes under about 100 cm⁻¹ is damped by Grimme's formula. All the methods share these terms, and the spin–orbit shift.", "charges_and_bond_orders": "Intrinsic charges come from the DFT code's own form of intrinsic atomic orbitals, and bond orders are Wiberg–Mayer indices in similar orbitals.", "rates": "A channel with a saddle has transition-state theory's rate, with no tunnelling. One without is a rough ceiling, as no path was calculated: the equilibrium constant, times the rate at which its products would rejoin at every collision of hard spheres 5 Å across. That ceiling and kT/h cap every channel. A barrier to rejoining, a change of spin or the need to line up can make the real rate lower by powers of ten. Each is then slowed to 100 Pa of N2 by Lindemann and Hinshelwood's formula, with strong collisions and harmonic states. They're forward rates alone, and an error of 10 kJ/mol changes one 8-fold at 300 °C. The shared entropies' error can be tenfold too, and isn't in the spread."}, "check_against_measurements": "On 36 measured main-group bond enthalpies (nearly all to H, halogens or alkyls, and none of them to Ga or In), ωB97M-V is off by a mean of 10 kJ/mol (3.1%), and passes the marks that were set beforehand. Those had too few cases like this molecule's fastest channel to check it. Against 5 measured rates of silanes' and aluminium alkyls' eliminations at high pressure, the rates were off by a mean factor of 18.1 in ωB97M-V, 19.8 in PBE0-D3(BJ) and 86.0 in r²SCAN-D4. As free-energy barriers, in ωB97M-V, 8 differences between them of over 0.2 eV (0.68 on average) were 29% off, and 100% had the right sign. So ωB97M-V missed our pass mark (tenfold, with differences under 50% off and 85% right in sign). No transition metal's rate was checked, nor the slowing at low pressure.", "searched": {"starts_of_the_molecule": 8, "channels_ranked_by_the_learned_potential": 1, "saddles_sought": 0, "saddles_that_it_found": 0}, "channels": [{"reaction": "F2 → 2 F", "how": "a covalent bond breaks", "products_less_the_molecule": {"enthalpy_at_298_K_kJ_per_mol": {"ωB97M-V": 150.1, "PBE0-D3(BJ)": 140.5, "r²SCAN-D4": 155.1, "ωB97M(2)": 147.9, "CCSD(T)": 146.7}, "agreement": "They agree on its sign, and span 15 kJ/mol, or 10% of ωB97M-V's.", "the_same_in_plane_waves": {"rev-vdW-DF2": 219.6, "r²SCAN+rVV10": 159.9, "optB88-vdW": 206.1, "RPBE": 180.6}, "spin–orbit_shift_within_those_kJ_per_mol (only degenerate radicals' and atoms' first-order lowering)": -3.3, "PBE0-D3(BJ)_entropy_at_298_K_and_1_bar_J_per_mol_K": 115}, "ceiling_on_the_forward_rate_at_300_°C": {"log10_per_s_in_100_Pa_of_N2": {"ωB97M-V": -6.4, "PBE0-D3(BJ)": -5.5, "r²SCAN-D4": -6.8, "ωB97M(2)": -6.2, "CCSD(T)": -6.0}, "in_ωB97M-V": {"at_high_pressure": {"log10_per_s": 2.2, "Arrhenius_energy_kJ_per_mol": 151, "log10_of_the_prefactor_per_s": 16.0}, "log10_of_the_share_of_10_Pa_of_this_reactant_that_this_step_alone_would_split_at_equilibrium": -2.1}}}], "these_channels_together": {"conditions": "10 Pa of the vapour in 100 Pa of N2. In ωB97M-V at 300 °C the fastest is F2 → 2 F, which has only a ceiling. It's for single molecules, with no oligomer counted.", "fastest_of_them_at_300_°C": "the same in every method", "log10_of_the_ceiling_on_the_forward_rate_per_s": {"100 °C": {"ωB97M-V": -13.4, "PBE0-D3(BJ)": -12.0, "r²SCAN-D4": -14.1, "ωB97M(2)": -13.1, "CCSD(T)": -12.9}, "200 °C": {"ωB97M-V": -9.1, "PBE0-D3(BJ)": -8.1, "r²SCAN-D4": -9.7, "ωB97M(2)": -8.9, "CCSD(T)": -8.7}, "300 °C": {"ωB97M-V": -6.4, "PBE0-D3(BJ)": -5.5, "r²SCAN-D4": -6.8, "ωB97M(2)": -6.2, "CCSD(T)": -6.0}, "400 °C": {"ωB97M-V": -4.4, "PBE0-D3(BJ)": -3.7, "r²SCAN-D4": -4.8, "ωB97M(2)": -4.2, "CCSD(T)": -4.2}}, "spread_across_methods_in_powers_of_ten": {"100 °C": 2.0, "200 °C": 1.6, "300 °C": 1.3, "400 °C": 1.1}, "°C_at_which_the_ceiling_on_the_forward_rate_reaches_0.01_per_s": {"ωB97M-V": 590, "PBE0-D3(BJ)": 530, "r²SCAN-D4": 620, "ωB97M(2)": 575, "CCSD(T)": 565}, "°C_at_which_F2 → 2 F_alone_would_split_1%_of_10_Pa_of_its_reactant_at_equilibrium": {"ωB97M-V": 305, "PBE0-D3(BJ)": 270, "r²SCAN-D4": 325, "ωB97M(2)": 295, "CCSD(T)": 295}}, "species": [{"species": "F2", "spin_in_ωB97M-V": "singlet", "in_PBE0-D3(BJ)": {"bond_lengths_Å": {"F–F": [1.38]}, "dipole_moment_D": 0.0, "highest_filled_level_eV": -11.63, "orbital_gap_eV": 8.3, "zero_point_energy_kJ_per_mol": 6.6, "entropy_at_298_K_J_per_mol_K": 202, "atoms_Å": "F 0.000 0.000 0.000; F -0.556 1.217 -0.320"}}, {"species": "F", "spin_in_ωB97M-V": "doublet"}], "relaxed_again_in_plane_waves": {"method": "From the same search, relaxed in rev-vdW-DF2 with the spin held, and with vibrations by finite differences. Its entropy is harmonic, at 1 bar, with softer modes raised to 50 cm⁻¹.", "species": [{"species": "F2", "in_rev-vdW-DF2": {"spin": "singlet", "entropy_at_298_K_J_per_mol_K": 203, "wavenumbers_cm⁻¹_(imaginary_as_negative)": "993"}}]}, "run_times": ["search over shapes, conformers and spins, with the learned potential OrbMol-v2 (2 atoms): 7 s on 4 vCPUs (AMD EPYC).", "rev-vdW-DF2 relaxations and vibrations in plane waves, in the DFT code (2 atoms): 64 s on 8 vCPUs (AMD EPYC).", "single points in four functionals in plane waves, in the DFT code, 3 runs (1 to 2 atoms): 26 to 52 s each on 8 vCPUs (AMD EPYC).", "PBE0-D3(BJ) relaxations and vibrations, in the DFT code, 2 runs (1 to 2 atoms): 5 to 6 s each on 4 vCPUs (AMD EPYC).", "single points in four functionals, with PBE0's charges and bond orders, in the DFT code, 2 runs (1 to 2 atoms): 7 to 9 s each on 4 vCPUs (AMD EPYC).", "survey of the ways to fall apart, with the learned potential OrbMol-v2 (2 atoms): 31 s on 4 vCPUs (Intel Xeon).", "CCSD(T) in a triple-zeta basis, and MP2 in a quadruple-zeta one, in the DFT code, 2 runs (1 to 2 atoms): 4 s each on 4 vCPUs (AMD EPYC)."]}